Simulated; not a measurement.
{"formula": "Sc4CON2", "space_group": "I4/mmm", "property": "surface energy and work function", "of": {"face": "(1 0 1)", "termination": "half a plane of ScO, with ScN at 1.02 Å beneath it as cut"}, "method": {"name": "r²SCAN on a slab", "program": "dft", "known_error": "In our r²SCAN tests, work functions were 0.2 eV too low on average and up to 0.7 (37 faces of 16 crystals), and five elements' mean surface energies within 21% of measurement; compounds' are untested."}, "notes": ["The surface stress is rough: in our test on one face of a metal, it went from 0.8 to 1.9 N/m with the mesh and the thickness.", "The cut leaves half of one plane on each side, and a face that ends in a whole plane can have very different values.", "The cut breaks 13.1 Sc–N (2.26 to 2.27 Å), 8.7 Sc–O (2.26 to 2.32 Å) and 4.4 Sc–C (2.26 Å) bonds per nm², for the two new faces together.", "The slab is bare and stoichiometric. A learned potential (PET-OMat) chose its cut and starting positions, from which r²SCAN relaxed it. A reconstruction may have been missed, and no other thickness was tried."], "caution": "Some of these results are doubtful; see the notes after them.", "values": {"surface_energy_J_per_m2": 1.99, "work_function_eV": null, "tensile_surface_stress_averaged_over_directions_N_per_m": 0.5, "outer_atoms_move_out_from_slab_middle_A": {"Sc": -0.12, "O": -0.06}}, "structure": {"cell": {"a": 4.522, "c": 9.09}, "sites": [["Sc", "4c", 0, 0.5, 0], ["Sc", "4e", 0, 0, 0.2452], ["C", "2a", 0, 0, 0], ["O", "2b", 0, 0, 0.5], ["N", "4d", 0, 0.5, 0.25]], "relaxed_in": "r²SCAN", "starting_structure": "a calculated one from the Alexandria database", "slab": {"atoms": 48, "thickness_A": 12.1, "surface_cell": {"a": 4.52, "b": 10.15, "gamma": 90.0}}}, "ground_state": {"method": "r²SCAN", "program": "dft", "energy_above_hull_meV_per_atom": 5, "magnetic_order": "none"}, "notes_on_the_results": {"notes": ["The crystal has next to no gap, but the slab has one of 0.40 eV, and its Fermi level is taken at the middle of that. So its levels are unreliable, and aren't given as values.", "Another cut of this face gives 2.03 J/m², as the mean of its two sides.", "The remaining notes are on the crystal's structure and ground state.", "The ground state's bands, in r²SCAN, touch or overlap only slightly, and that functional can close a real gap."]}, "run_times": {"this_property": ["The learned potential PET-OMat, first guess at the structure, which DFT may not use (8 atoms): 12 s on 4 vCPUs (AMD EPYC).", "The learned potential PET-OMat, screening and relaxations of candidate slabs, 3 runs (at most 112 atoms): from 21 s (1 face) to 2.0 min (12 faces) on 16 vCPUs (AMD EPYC), summing to 3.0 min.", "r²SCAN relaxation in a fixed cell, 4 runs (cell with vacuum): from 20 s (24 atoms, 64 k-points, 4 steps) to 78 s (48 atoms, 32 k-points, 6 steps) on 16 vCPUs, summing to 2.3 min.", "r²SCAN single point, 6 runs: from 18 s (16 atoms, 1,224 k-points) to 47 s (40 atoms, 72 k-points, cell with vacuum) on 16 vCPUs, summing to 3.0 min.", "r²SCAN single point, 2 runs (8 atoms): 29 s (2,160 k-points) and 95 s (2,448 k-points) on 4 vCPUs.", "r²SCAN single point with band energies (48 atoms, 72 k-points, bands at 18 k-points, cell with vacuum): 66 s on 16 vCPUs (AMD EPYC).", "Together these used 2.7 vCPU-hours.", "These runs were for 4 cuts of its faces together."]}}